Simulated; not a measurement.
{"formula": "YMo2SbO9", "space_group": "C2/c", "property": "point defect", "of": {"defect": "interstitial H"}, "method": {"name": "r²SCAN supercell at one k-point, searched from several starting structures in PBEsol, corrected for its size, and set against HSE06's band edges", "program": "VASP 6.6.1, with our DFT code for the band edges and the permittivity, and pydefect 0.10.1 for the correction"}, "notes": ["Charges from +1 to −1 were calculated, in a supercell of 52 atoms whose images lie 9.6 Å apart. There, at one mean-value k-point, away from Γ, VASP relaxed twelve defect structures with PBEsol, and then, with r²SCAN, the best at each charge that the defect held. A relaxation stops, often at its first step in the second functional, once it is predicted to gain under 4 meV more in the first or 8 meV in the second, and that gain is counted. One that runs out of steps may have up to 50 meV left. The size correction (after Kumagai and Oba) uses a static permittivity of 9.2 to 13.6 by axis.", "Only its likeliest places were calculated, so a lower one may have been missed. Only the nearest neighbours are listed, so longer bonds may be left out. In such a compound of Mo, HSE06's gap may be too wide as well as too narrow, and the levels' depths err with it. The edges' error also passes into the formation energies of charged states, and of those with a shallow or localised carrier.", "The remaining notes are on the crystal's structure and ground state.", "In a wide-gap oxide of Ti, V, Nb, Ta, Mo or W, the gap in r²SCAN is typically 0 to 15% below the measured edge of absorption, by our tests."], "structure": {"cell": {"a": 12.914, "b": 14.119, "c": 10.712, "beta": 123.86}, "sites": [["Y", "4e", 0, 0.1258, 0.25], ["Y", "4e", 0, 0.6714, 0.25], ["Mo", "8f", 0.1533, 0.1067, 0.0267], ["Mo", "8f", 0.2464, 0.1879, 0.6957], ["Sb", "8f", 0.135, 0.4822, 0.5343], ["O", "8f", 0.0182, 0.4416, 0.6011], ["O", "8f", 0.0806, 0.0147, 0.899], ["O", "8f", 0.0831, 0.2141, 0.9341], ["O", "8f", 0.1176, 0.263, 0.2729], ["O", "8f", 0.1343, 0.0883, 0.176], ["O", "8f", 0.1402, 0.1648, 0.5046], ["O", "8f", 0.1791, 0.269, 0.7549], ["O", "8f", 0.1876, 0.4085, 0.9231], ["O", "8f", 0.2133, 0.4232, 0.2013]], "relaxed_in": "r²SCAN", "starting_structure": "a calculated one from the Materials Project"}, "values": {"host_band_gap_eV": 4.23, "stable_charges": [1, 0, -1], "transition_levels": [{"charges": "+1/0", "above_valence_band_eV": 2.81, "below_conduction_band_eV": 1.42}, {"charges": "0/-1", "above_valence_band_eV": 3.2, "below_conduction_band_eV": 1.03}], "formation_energy_with_fermi_level_at_valence_band_top_eV": {"+1": -1.33, "0": 1.48, "-1": 4.68}, "formation_energy_with_fermi_level_in_mid_gap_eV": 0.78, "growth_for_these_energies": {"favours_the_defect": "most", "chemical_potentials_from_elements_at_0_K_eV": {"H": -0.71}, "in_equilibrium_with": ["H₂ gas at 1000 K and 1 bar"]}, "unpaired_electrons": {"+1": 0, "0": 1, "-1": 0}, "capture_of_a_carrier": {"charge_before": 0, "captures": "hole", "zero_phonon_line_eV": 2.81, "relaxation_energy_eV": 0.88, "mean_phonon_energy_meV": 78, "huang_rhys_factor": 11.2, "classical_barrier_to_nonradiative_capture_eV": 1.07, "emission_peak_if_radiative_eV": 1.93, "emission_width_at_300_K_eV": 0.65}}, "ground_state": {"method": "r²SCAN", "program": "our DFT code", "energy_above_hull_meV_per_atom": 0, "magnetic_order": "none"}, "notes_on_the_results": {"notes": ["Aligned by the mean electrostatic potential, HSE06's valence-band top lies 0.44 eV below r²SCAN's, and its conduction-band bottom 0.36 eV above r²SCAN's, whose gap is 3.43 eV with the supercell's settings. These values leave out spin–orbit coupling, which hardly changes the ground state's gap. Unless it is said below, a deep level stays put while those edges move, so its depth changes by that edge's shift.", "At a charge of +1, it has 1 O at 1.00 Å. At a charge of 0, with one unpaired electron and 78% of the atoms' spin on one Mo, it has 1 O at 0.99 Å. At a charge of −1, it has 1 Sb at 1.79 Å.", "At a charge of 0 the defect can capture a hole from the valence-band top, which frees 2.81 eV. The atoms then move, by 2.6 amu^½ Å in mass-weighted distance, and give 0.88 eV to phonons, so the emission peaks at 1.93 eV. Of that relaxation, 0.30 eV is the correction for the cell's size, mostly for the ions' polarisation beyond it. The motion and its forces are only those within the cell. By the forces that set off that motion, the phonons' mean energy is 78 meV, and so the Huang–Rhys factor is 11. That makes the band 0.61 eV wide at half its height in the cold, and 0.65 eV at 300 K. The two states' parabolas cross 1.1 eV up, which is the classical barrier to capture without light. Any error in HSE06's gap passes into these energies. Stiff modes rule the phonons' mean energy, so the Huang–Rhys factor is a lower bound. The hole is taken from its band's edge, though by this method it first traps itself in this crystal, by 0.73 eV, which would lower the zero-phonon line by as much. In our tests in GaN, this method's emission peaks were 0.15 to 0.9 eV too low.", "H₂ is taken as no richer than at 1000 K and 1 bar, and all else is at 0 K. Steam and hydrogen's other gaseous compounds are counted only as solids at 0 K, so in a crystal that hydrogen reduces easily the true formation energy is higher. With the Fermi level less than 1.33 eV above the valence-band top its energy is below zero, so it would form until it had pushed the Fermi level back."], "on_the_method": {"known_error": "This sort of defect wasn't checked systematically, but donors' levels deeper than 0.1 eV were 0.4 eV from measured ones on average, and anion vacancies' 0.6 eV; formation energies were 0.5 eV off for Schottky and Frenkel pairs, nearly all in halides, and a like calculation of neutral oxygen vacancies was 0.8 eV off."}}, "run_times": {"this_property": ["Our DFT code, r²SCAN single point (52 atoms, 18 k-points): 14 s on 16 vCPUs (AMD EPYC).", "Our DFT code, HSE06 single point with band energies (52 atoms, 8 k-points, bands at 2 k-points): 4.5 min on 32 vCPUs (AMD EPYC).", "Our DFT code, r²SCAN single point with band energies (52 atoms, 3×3×3 k-mesh, bands at 4 k-points): 19 s on 16 vCPUs (AMD EPYC).", "Our DFT code, r²SCAN DFPT Γ-point phonons, permittivity and Born charges with their ground state (52 atoms, 18 k-points, further k-points of its own for the field's response): 5.3 min on 16 vCPUs (AMD EPYC).", "pydefect, finite-size charge corrections, 14 runs: 2 s each on 4 vCPUs (Intel Xeon), summing to 28 s.", "Its runs, timed or not, include those on the perfect crystal, and any on an element, but not those behind its hull of competing phases."]}}